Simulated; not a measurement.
{"formula": "AgZn4Ga5", "space_group": "C2/m", "property": "Bader charges", "method": {"name": "r²SCAN, with Bader's analysis of the density", "program": "our DFT code", "known_error": "In our tests on over 100 crystals, our DFT code's and VASP's mean charges of an element differed by 0.01 e in the median, and by about 0.3 e at most, in perchlorates, where our DFT code's match a calculation with all the electrons."}, "notes": ["Sites are numbered by element in the order of the structure's list, and are given only where an element's atoms differ by 0.05 e or more.", "A Bader charge is not an oxidation state: in a salt it's usually smaller, and in an alloy it also counts how the atoms share the space.", "Our own script averages the atoms' charges, and gives any maximum of the density on a bond between two like atoms of a non-metal or metalloid to those atoms.", "Electrons between the atoms, as in an electride, count as an atom's unless the density has a maximum there."], "values": {"mean_charges_e": {"Ag": -0.3, "Zn": 0.07, "Ga": 0.0}, "charges_of_unlike_sites_e": {"Ga1": -0.05, "Ga2": 0.03, "Ga3": 0.0}, "mean_basin_volumes_Å3": {"Ag": 19.2, "Zn": 14.8, "Ga": 18.4}}, "structure": {"cell": {"a": 13.373, "b": 3.897, "c": 7.544, "beta": 119.86}, "sites": [["Ag", "2a", 0, 0, 0], ["Zn", "4i", 0.1737, 0, 0.9215], ["Zn", "4i", 0.4819, 0, 0.2335], ["Ga", "2c", 0, 0, 0.5], ["Ga", "4i", 0.3273, 0, 0.4035], ["Ga", "4i", 0.324, 0, 0.7857]], "relaxed_in": "r²SCAN", "starting_structure": "a calculated one from the Alexandria database"}, "ground_state": {"method": "r²SCAN", "program": "our DFT code", "energy_above_hull_meV_per_atom": 118, "magnetic_order": "none"}, "run_times": {"this_property": ["Our DFT code, r²SCAN single point with Bader charges (10 atoms, 560 k-points): 17 s on 16 vCPUs (Intel Xeon)."]}}